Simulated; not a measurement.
{"fragment": "CH3CH2OH", "formula": "C2H6O", "covered_by": "(Cp)*, 3 in the cell, or 1.9 a nm²", "abbreviations": {"Cp": "cyclopentadienyl, C5H5"}, "face": "Ir(111)", "about": "Part of a network of reactions for the thermal atomic layer deposition of Ir on itself. The slab was cut from the crystal at rev-vdW-DF2's lattice (a = 3.859 Å), and is 11.1 Å thick, with its lowest 67% of atoms held. In rev-vdW-DF2's tests of this slab with Cl, CO and an adatom, a finer k-mesh than the energies' moved an energy of adsorption by up to 0.02 eV (1.0%), a wider cell (where the site was the same) by 0.05 eV (2.3%), and more held layers by 0.06 eV (2.9%), where the percentages are of those energies' mean size.", "method": "Plane-wave PAW DFT in our DFT code. rev-vdW-DF2 made the structures and vibrations, from starts that learned potentials proposed, and r²SCAN+rVV10, optB88-vdW and RPBE are single points on those structures. optB88-vdW is close kin to rev-vdW-DF2, so their agreement shows little. RPBE has no dispersion, so it binds large fragments too weakly, to the slab and to each other. A star marks what is adsorbed. Energies are electronic, with no zero-point energy unless they say so. PET-MAD ran with D3 dispersion. The slab is Ir150, with its lowest 100 atoms held, in a cell of 1.61 nm² by 27.5 Å, with a dipole correction. Its k-mesh is 2×2 shifted for structures and 3×3 shifted for energies, which are extrapolated from a Gaussian smearing of 0.2 eV. Each energy had a search for lower electronic states. rev-vdW-DF2's also tested for a magnet, and the other methods have spin only where it found one. In a bond or a structure the slab's atoms are marked (s) and the layer's (l), and z is from the slab's highest atom under the layer alone. Atoms count as bonded within 1.22 times the sum of their covalent radii plus 0.1 Å, and hollows of different stacking aren't told apart. Wavenumbers are with the slab held still, so by the reduced mass the stretch of a bond to one of its atoms is too low, by up to about half where that atom is much the lighter. The layer is held still too, so the stretch of a heavy atom's bond to one of its light atoms can be several times too low. The layer's copies are spectators, and whatever the equation names is added to them. Every structure has that same count, which stay whole on the slab but are arranged anew, and its energy is taken against the layer alone, as its own search arranged it, which needn't be the lowest way. What is added can squeeze the spectators into the rest of a small cell, which can cost more than on a wide face at this coverage. Only a metal atom that is added, bare or in a complex, may bond to spectators, and not if one of its ligands is their like. Any other bond to one counts as another species, and so as another step. Whether such a layer would form, or last at a process's temperature, isn't tested here.", "the_layer_alone_in_rev-vdW-DF2": {"copies_by_their_bonds": {"C to 1 Ir (×5)": 3}}, "known_errors": ["Against 9 binding energies of H, O and small molecules on Ru, Rh and Ir, derived from measurements, the mean absolute error was 0.33 eV (29% of the mean size) in rev-vdW-DF2, 0.49 (43%) in r²SCAN+rVV10, 0.33 (29%) in optB88-vdW and 0.29 (25%) in RPBE. In rev-vdW-DF2, all of them were too strong. RPBE's error is mostly that of NH₃ and two alkanes, which it binds too weakly or not at all. In rev-vdW-DF2, 7 differences between them of over 0.2 eV (0.61 on average) were 25% off, and 100% had the right sign. So rev-vdW-DF2 missed our pass mark (0.2 eV and 25%, with differences under 50% off and 85% right in sign). Trends between faces are barely tested. No measured case had a halogen, a precursor or a large ligand, or was on Mo or a compound.", "That check is of clean faces. Among spectators only two values were checked, water's binding among O on Ru and CO's barrier to burning among O on Rh (with 0.44 of a layer, against the measured 0.5), and the mean absolute error was 0.18 eV (20% of the mean size) in rev-vdW-DF2, 0.33 (37%) in r²SCAN+rVV10, 0.18 (21%) in optB88-vdW and 0.27 (30%) in RPBE. These are too few for a pass.", "A lower arrangement may exist. A fragment that is no step's reactant has seldom had such a start.", "Of 161 random states and tops on covered faces, a search twice as long from another seed found one lower by over 0.1 eV for 29 (18%), by 1.12 eV at most, and only a higher one for 25. It found one for 1 of the 2 that had none.", "In 14 random cases with no spin in the narrower cells, VASP's r²SCAN+rVV10 gave the saddles' heights over their two ends within 0.008 eV of this program's on average (1.0% of their mean size), and 0.04 eV at worst."], "search": "The learned potential PET-MAD relaxed 73 starts, and then 32 changes to the lowest. Another learned potential relaxed the lowest again. DFT relaxed 4 of the proposed structures.", "reaction": "CH3CH2OH(g) → CH3CH2OH*", "its_energy_eV": {"covered": {"rev-vdW-DF2": -0.68, "r²SCAN+rVV10": -0.86, "optB88-vdW": -0.75, "RPBE": 0.32, "range": "1.18 eV, 181% of their mean size (0.18 eV without RPBE)", "signs": "differ, but only by RPBE's"}, "clean": {"rev-vdW-DF2": -0.79, "r²SCAN+rVV10": -1.0, "optB88-vdW": -0.83, "RPBE": 0.04}}, "rise_from_the_clean_face_eV": {"rev-vdW-DF2": 0.11, "r²SCAN+rVV10": 0.14, "optB88-vdW": 0.07, "RPBE": 0.28, "range": "0.21 eV, 140% of their mean size (0.07 eV without RPBE)", "signs": "agree"}, "in_rev-vdW-DF2": {"bonded": "no bond to the slab", "bonded_on_the_clean_face": "O to 1 Ir", "bonds_to_the_slab_Å": "none, and the nearest contact is 2.50 Å", "own_bonds_Å": {"C1–H2": 1.1, "C1–H3": 1.1, "C1–H4": 1.1, "C1–C5": 1.51, "C5–H6": 1.11, "C5–H7": 1.1, "C5–O8": 1.45, "O8–H9": 0.99}, "bader_charge_e": 0.01, "bader_charges_e": {"C1": 0.02, "H2": 0.02, "H3": 0.0, "H4": -0.01, "C5": 0.45, "H6": 0.02, "H7": 0.0, "O8": -1.04, "H9": 0.54}, "work_function_eV": {"the_layer_alone": 4.04, "with_it": 3.87}, "wavenumbers_cm-1": "57 72 89 107 131 180 272 408 568 784 850 1002 1039 1124 1212 1248 1342 1380 1420 1428 1442 2840 2890 2933 2976 3006 3368", "to_the_nearest_spectators_Å": ["H2–H(l) 2.47", "O8–H(l) 2.57", "H2–H(l) 2.84"], "structure_Å": "C1 0.00 0.00 3.39; H2 -0.57 -0.20 2.46; H3 0.07 -0.94 3.96; H4 -0.55 0.74 3.99; C5 1.38 0.50 3.04; H6 1.92 -0.24 2.41; H7 1.98 0.70 3.95; O8 1.25 1.74 2.31; H9 2.15 2.04 2.04; H(l) -2.94 -0.89 2.57; H(l) -1.11 2.75 2.39; H(l) -1.81 -2.75 2.56"}, "notes": ["Some of the clean face's values are from a cell of another width.", "CH3CH2OH* is bound differently on the clean face (O to 1 Ir), so the two faces' values are of unlike states."], "run_times": ["a search for a fragment's layers with the learned potential PET-MAD (230 atoms): 4,885 s on 16 vCPUs (AMD EPYC).", "anneals by molecular dynamics, and relaxations with a learned potential, and not DFT (180 atoms): 146 s on one shared H100.", "relaxations with a learned potential, and not DFT, 2 runs (180 to 189 atoms): 1 to 5 s each on one shared H100.", "rev-vdW-DF2 relaxation of a slab in our DFT code, 8 runs (180 to 189 atoms): 257 to 651 s each on 16 vCPUs (AMD EPYC, Intel Xeon).", "a run of our DFT code that needed more memory, 3 runs (180 to 189 atoms): 338 to 926 s each on 16 vCPUs (AMD EPYC, Intel Xeon).", "rev-vdW-DF2 single point on a slab in our DFT code, with a search for lower electronic states, 3 runs (180 to 189 atoms): 695 to 957 s each on 32 vCPUs (AMD EPYC, Intel Xeon).", "a search for a fragment's poses with the learned potential PET-MAD (159 atoms): 1,469 s on 16 vCPUs (Intel Xeon).", "a search for a fragment's poses among spectators with the learned potential PET-MAD (189 atoms): 1,022 s on 16 vCPUs (AMD EPYC).", "r²SCAN+rVV10 single point on a slab in our DFT code, with a search for lower electronic states, 2 runs (180 to 189 atoms): 637 to 1,218 s each on 16 vCPUs (AMD EPYC, Intel Xeon).", "optB88-vdW single point on a slab in our DFT code, with a search for lower electronic states, 2 runs (180 to 189 atoms): 203 to 444 s each on 16 vCPUs (AMD EPYC, Intel Xeon).", "RPBE single point on a slab in our DFT code, with a search for lower electronic states, 2 runs (180 to 189 atoms): 262 to 559 s each on 16 vCPUs (AMD EPYC, Intel Xeon).", "rev-vdW-DF2 single point on a slab in our DFT code, with a search for lower electronic states (180 atoms): 213 s on 16 vCPUs (Intel Xeon).", "rev-vdW-DF2 force constants of an adsorbate by finite differences in our DFT code, 2 runs (189 atoms): 1,284 to 1,969 s each on 16 vCPUs (AMD EPYC, Intel Xeon)."]}